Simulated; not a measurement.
{"formula": "YbIn3", "space_group": "Pm-3m", "property": "sound speeds, the Debye temperature, and rough estimates of the thermal conductivity", "method": {"name": "Christoffel's equation for sound, starting from the crystal as relaxed in RPBE", "program": "dft", "run_in": "RPBE", "by_quantity": ["Debye temperature, longitudinal speed of sound, transverse speed of sound: RPBE, from the elastic constants"], "in_general": "The elastic constants, from strained cells in the ground state's own method, give the speeds and the Debye temperature. Cahill's model gives the conductivity of a glass, and Slack's formula a rough one for the crystal, with no scattering calculated and the anharmonicity guessed from Poisson's ratio. In our test on 51 measured crystals, with r²SCAN's elastic constants, Slack's was typically off by a factor of 2.6, either way. The ground state's own program gives the stresses. Our own scripts fit the elastic constants to them, and apply the published formulas."}, "values": {"longitudinal_sound_speed_of_a_polycrystal_in_km/s": 2.85, "shear_sound_speed_of_a_polycrystal_in_km/s": 1.66, "Debye_mean_of_the_sound_speeds_in_km/s": 1.84, "highest_sound_speed_in_any_direction_in_km/s": 2.95, "lowest_sound_speed_in_any_direction_in_km/s": 1.48, "acoustic_impedance_of_a_polycrystal_in_MRayl": 22.9, "Debye_temperature_from_the_elastic_constants_in_K": 183, "least_lattice_thermal_conductivity_at_300_K_by_Cahill's_model_in_W/(m_K)": 0.38, "lattice_thermal_conductivity_at_300_K_by_Slack's_formula_in_W/(m_K)": null}, "structure": {"cell": {"a": 4.745}, "sites": [["Yb", "1a", 0, 0, 0], ["In", "3c", 0, 0.5, 0.5]], "relaxed_in": "RPBE", "starting_structure": "a measured one from the Crystallography Open Database"}, "notes_on_the_results": {"notes": ["Sound, from the elastic constants by the DFT code's RPBE: in a polycrystal 2.85 km/s lengthwise and 1.66 in shear, from a bulk modulus of 35.7 GPa, a shear modulus of 22.2 GPa and a density of 8.04 g/cm³. Its acoustic impedance is 22.9 MRayl.", "The three waves' speeds in km/s are 2.72, 1.79 and 1.79 along a. Over all directions they range from 1.48 to 2.95.", "Debye temperature: 183 K, from a mean speed of 1.84 km/s, which is over the single crystal's directions and weights the slowest waves most.", "Cahill's model gives 0.38 W/(m K) at 300 K for the conductivity that its lattice would have as a glass, which is roughly the least that it could have.", "In RPBE it is a metal, whose electrons carry and scatter heat, so Slack's estimate is left out."]}, "run_times": {"this_calculation": ["RPBE relaxation in a fixed cell for the elastic constants, 2 runs (4 atoms, 16×16×16 k-mesh, 1 step): 22 to 25 s each on 16 vCPUs."]}}